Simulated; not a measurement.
{"formula": "NaSrBiSe3", "space_group": "P2_1/m", "property": "electric field gradients and quadrupole couplings", "method": {"name": "r²SCAN+rVV10", "program": "dft", "known_error": "In our tests on 74 crystals, 83 quadrupole couplings of various elements lay typically 10% from the measured ones, and within 25% four times in five, though small ones can be far off."}, "notes": ["The gradients are for atoms at rest. Vzz is the tensor's principal value of largest size. A coupling is the size of eQVzz/h, for the isotope's tabulated quadrupole moment Q (Stone, IAEA, INDC(NDS)-0833, 2021, and for Bi arXiv:2503.19488). A site's number counts its element's sites in the structure's order. The gradients are calculated with harder PAW data than usual, which can change the gradients at elements other than Bi by about a tenth.", "Spin–orbit coupling is left out, which can move the gradients at and beside Bi. In our tests it moved some heavy elements' by next to nothing, and Bi's in Bi₂Se₃ by over half.", "The remaining notes are on the crystal's structure and ground state.", "Without spin–orbit coupling, the gap in r²SCAN+rVV10 of a compound of Pb, Bi or Po can be far wider than the real one, as it is in PbTe and Bi₂Te₃.", "With spin–orbit coupling a gap in r²SCAN+rVV10 is usually too narrow, so it needn't be nearer the real one than the gap without."], "structure": {"cell": {"a": 7.483, "b": 4.271, "c": 10.503, "beta": 89.98}, "sites": [["Na", "2e", 0.2501, 0.25, 0.0028], ["Sr", "2e", 0.5842, 0.25, 0.3274], ["Bi", "2e", 0.905, 0.25, 0.6841], ["Se", "2e", 0.2424, 0.25, 0.4951], ["Se", "2e", 0.5979, 0.25, 0.8341], ["Se", "2e", 0.93, 0.25, 0.1703]], "relaxed_in": "r²SCAN+rVV10", "starting_structure": "a calculated one from the Alexandria database"}, "values": {"sites": {"Na": {"Vzz_1e21_V_per_m2": 0.161, "asymmetry": 0.43, "isotope": "23Na", "quadrupole_coupling_size_MHz": 0.404, "highest_NQR_line_MHz": 0.208}, "Sr": {"Vzz_1e21_V_per_m2": -1.12, "asymmetry": 0.08, "isotope": "87Sr", "quadrupole_coupling_size_MHz": 8.25, "highest_NQR_line_MHz": 1.37}, "Bi": {"Vzz_1e21_V_per_m2": -11.4, "asymmetry": 0.21, "Vzz_axis": "towards a neighbouring Se", "isotope": "209Bi", "quadrupole_coupling_size_MHz": 116, "highest_NQR_line_MHz": 19.3}, "Se1": {"Vzz_1e21_V_per_m2": -4.84, "asymmetry": 0.36}, "Se2": {"Vzz_1e21_V_per_m2": 23.8, "asymmetry": 0.14}, "Se3": {"Vzz_1e21_V_per_m2": -19.3, "asymmetry": 0.34}}}, "ground_state": {"method": "r²SCAN+rVV10", "program": "dft", "energy_above_hull_meV_per_atom": 27, "magnetic_order": "none"}, "notes_on_the_results": {"notes": ["By Löwdin's projections, Bi's p orbital along the axis of Vzz holds 0.76 electrons, and the two across it 0.74 each on average. These counts move charge from anions to cations, so they compare only between sites with like neighbours, and to about 0.03 electron. In our tests an imbalance of under 0.2 electron followed the gradient poorly."]}, "run_times": {"this_property": ["r²SCAN+rVV10 single point with electric field gradients (12 atoms, 120 k-points, 800 eV cutoff): 24 s on 16 vCPUs (Intel Xeon).", "r²SCAN+rVV10 single point (12 atoms, 120 k-points): 17 s on 16 vCPUs (Intel Xeon).", "Together these used 11 vCPU-minutes."]}}